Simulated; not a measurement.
{"material": "amorphous SiO₂/largely crystalline HfO₂ with an oxide layer of 75% Lu and 25% Gd", "family": "dipole layers between amorphous silica and largely crystalline hafnia", "design": {"dopant": "Lu", "codopant": "Gd", "share": 25}, "added_cations_1e14_per_cm2": {"Gd": 1.81, "Lu": 5.44}, "method": "Learned potentials made this structure. NEP89 quenched the two films, and PET-MAD relaxed them, and then, with every mass set to 25 u, melted the middle of the stack at 5000 K, held it at 3200 K for 4.5 ps, cooled it to 1400 K in 9 ps and then to 100 K, and relaxed it. r²SCAN in VASP at 420 eV (PAW, Γ point, dipole correction) then relaxed it for up to 12 steps, towards 0.12 eV/Å. Atoms tagged 0 stayed where the potentials put them, and those tagged 2 moved as one body. A threshold shift is the vacuum step of a blank, which is the same stack with a layer of HfO₂, less this stack's. The learned potential is poor for open 4f shells, so it melted Y in place of Gd, and only the DFT relaxation tells the two apart. There Gd is trivalent, with its 4f electrons held in the core, so their levels are left out of the gap. Our DFT code has no PAW file of Eu, Gd or Yb with 4f in the core, so VASP calculated these cells. The undoped ones are our DFT code's.", "check_against_measurements": "This method missed its check: for six elements, differences between mean shifts were 0.32 V off, where 0.25 was allowed and predicting no change gives 0.44. That supports a large change's direction, and not its size. The other quantities are unchecked. Measured with Gd alone, in other stacks: about −0.35 V from a cap of unknown dose, though +0.11 V without the gate's silicon overlayer (Caraveo-Frescas et al., Applied Physics Letters, 2012). No measured shift was compared for Lu.", "limits": "There is no silicon channel, gate metal or fixed charge, and the layer was put at the interface by hand. The potentials have no explicit long-range electrostatics. PET-MAD's energies favour large dipoles more than r²SCAN's do, so it probably exaggerates differences between layers. The slab's free faces can set its gap. The melt's height is fixed by an assumed volume for each oxide, which the added thickness mostly repeats.", "note": "This is one small glass. Its step scatters from glass to glass by 0.6 to 1.2 V, depending on the layer, so only the mean of many is a prediction. A state's shares are of its weight inside VASP's PAW spheres, and another division would give other shares.", "zero_of_the_shifts": "The blank only adds HfO₂ to HfO₂, which should shift nothing, yet its vacuum step lies 0.26 ± 0.05 V from that of the stack with no layer, for an unknown cause. So the zero of these shifts is unsure by about that much, and those from the blank were mostly more negative than the measured ones.", "threshold_shift_of_all_cells_V": {"mean": -0.373, "standard_error": 0.072, "cells": 128, "mean_from_the_stack_with_no_layer": -0.108}, "r2SCAN": {"vacuum_step_hafnia_less_silica_eV": -1.488, "slab_gap_eV": 3.607, "highest_filled_state_shares": {"O": 0.95, "Si": 0.0, "Hf": 0.01, "Gd": 0.0, "Lu": 0.03}, "lowest_empty_state_shares": {"O": 0.13, "Si": 0.0, "Hf": 0.87, "Gd": 0.0, "Lu": 0.0}, "threshold_shift_V": -0.138, "largest_force_left_eV_per_angstrom": 0.355, "dopants": {"Gd": {"effective_coordination_number": 5.87, "oxygen_bond_angstrom": 2.326, "share_of_its_oxygens_on_Si": 0.5, "share_of_its_oxygens_on_Hf": 0.5}, "Lu": {"effective_coordination_number": 5.2, "oxygen_bond_angstrom": 2.199, "share_of_its_oxygens_on_Si": 0.56, "share_of_its_oxygens_on_Hf": 0.48}}, "Si_O_Si_bridges": 40, "oxygens_on_one_Si": 16, "O_O_bonds": 0}, "structure_from_the_learned_potentials": {"cell_angstrom": [10.5, 10.5, 29.0], "elements": "O Si O O O O O O O O O O O Si Si Si O O Si Si O O O O Si Si O Si Si O Si O Si O O O O Si O Si Si O O O Si O O O O O Si O O O O O O O Si O Si O Si O O Si Si Si Si O O O O Hf O O O Hf O O O Hf O O Hf O O Hf Hf O O Hf O O O O Hf O O O O Hf Hf O Hf O Hf Hf O Hf O O O Hf O O Hf O O Hf O O O Hf Hf O Hf O O O O Hf Hf O O Hf O O O O O Hf O O Gd O Lu O Lu O O Gd O O O Lu Lu O O O Lu O Lu O", "tags": "10011000111011110011001000001110011011000111110101101001111000011100110012112122211122112221111112212122222121121222112122112111221221122111222111111111111111111111", "positions_angstrom": [[0.224, 9.933, 16.715], [8.002, 7.991, 6.004], [7.133, 3.147, 7.375], [10.101, 4.743, 12.204], [3.288, 7.907, 9.913], [8.863, 3.274, 5.467], [6.727, 7.056, 5.617], [1.797, 2.548, 8.454], [7.843, 6.588, 9.459], [2.086, 4.264, 13.018], [5.036, 5.883, 9.969], [3.029, 1.208, 6.54], [0.52, 9.579, 11.773], [5.615, 9.391, 16.379], [9.838, 3.194, 11.782], [5.297, 6.279, 13.366], [7.755, 9.486, 5.342], [6.931, 1.698, 5.118], [7.333, 5.535, 14.6], [3.305, 4.438, 11.903], [6.109, 5.636, 7.75], [7.339, 0.576, 7.478], [10.294, 2.277, 13.038], [2.779, 5.827, 8.355], [5.842, 5.8, 6.163], [6.678, 1.872, 8.245], [9.803, 2.257, 7.922], [6.895, 0.259, 5.919], [4.464, 9.035, 9.515], [0.913, 6.721, 13.275], [0.707, 5.118, 13.308], [10.271, 7.116, 8.135], [10.006, 3.238, 6.604], [9.786, 8.797, 14.293], [8.444, 6.347, 15.337], [5.298, 10.439, 5.922], [0.132, 2.904, 10.415], [7.575, 1.546, 11.294], [10.113, 4.796, 7.05], [2.876, 5.554, 6.756], [8.895, 7.682, 8.793], [6.945, 1.785, 9.813], [8.76, 0.424, 11.245], [6.436, 1.264, 12.403], [0.569, 7.857, 14.403], [0.305, 0.451, 9.521], [8.03, 8.326, 7.588], [2.665, 5.626, 10.976], [1.516, 6.285, 6.17], [7.209, 7.16, 20.262], [9.998, 10.028, 10.621], [4.183, 9.732, 8.087], [4.336, 8.296, 16.264], [0.881, 2.665, 5.955], [4.234, 6.1, 6.032], [4.355, 9.992, 10.805], [4.484, 7.598, 13.051], [6.906, 6.076, 13.085], [3.457, 6.277, 9.743], [3.01, 3.944, 6.562], [10.464, 6.344, 6.711], [6.355, 4.455, 5.347], [4.367, 0.51, 7.125], [8.251, 2.991, 11.613], [9.324, 8.76, 9.887], [6.251, 6.567, 9.094], [2.219, 2.569, 6.874], [7.271, 3.165, 5.762], [0.399, 2.011, 9.104], [5.79, 8.139, 9.186], [9.401, 7.14, 5.705], [5.075, 1.674, 8.028], [9.566, 6.05, 17.791], [9.24, 9.996, 23.454], [4.152, 7.257, 20.263], [0.687, 9.823, 20.087], [5.74, 8.532, 22.061], [8.139, 2.859, 18.521], [2.24, 0.755, 21.874], [2.241, 3.281, 22.063], [7.49, 0.789, 23.83], [4.332, 6.189, 16.699], [4.082, 1.954, 20.037], [0.495, 7.02, 20.245], [7.489, 7.414, 22.351], [3.988, 6.04, 23.822], [4.371, 2.425, 14.041], [5.663, 5.448, 19.646], [2.24, 9.998, 23.456], [3.991, 8.848, 23.882], [9.238, 0.75, 21.871], [5.841, 0.937, 19.52], [7.432, 2.058, 20.261], [8.427, 1.236, 14.876], [5.658, 6.897, 18.236], [7.144, 9.906, 20.05], [9.438, 2.834, 15.0], [3.99, 0.79, 23.826], [2.24, 8.53, 22.063], [7.042, 8.715, 16.189], [5.741, 6.006, 21.869], [3.009, 3.33, 18.883], [3.99, 2.165, 22.355], [9.24, 3.276, 22.066], [5.74, 4.749, 23.451], [7.487, 3.6, 23.881], [3.988, 7.416, 22.353], [0.705, 1.267, 17.375], [7.489, 8.848, 23.878], [5.698, 8.51, 19.548], [5.58, 9.883, 17.987], [0.491, 3.597, 23.881], [4.661, 4.563, 17.923], [5.741, 9.999, 23.454], [9.242, 8.527, 22.063], [0.487, 6.038, 23.831], [9.24, 10.101, 19.871], [4.3, 9.896, 20.091], [9.243, 5.999, 21.87], [2.44, 0.192, 19.838], [2.234, 6.004, 21.872], [3.99, 3.599, 23.88], [9.68, 3.106, 17.026], [2.345, 6.273, 19.775], [0.489, 7.41, 22.356], [3.798, 4.731, 20.202], [9.1, 6.572, 19.545], [2.915, 5.19, 15.732], [0.49, 8.847, 23.882], [7.489, 6.041, 23.822], [2.444, 0.094, 17.826], [2.24, 4.748, 23.454], [7.489, 2.162, 22.356], [1.494, 4.68, 18.958], [2.591, 6.963, 17.852], [0.49, 2.162, 22.355], [5.74, 3.282, 22.06], [0.811, 1.73, 15.322], [7.567, 4.68, 19.289], [0.646, 7.257, 15.91], [5.742, 0.756, 21.874], [9.24, 4.747, 23.454], [0.488, 0.787, 23.826], [9.424, 1.138, 18.644], [2.821, 8.874, 12.255], [9.041, 8.444, 18.76], [0.463, 0.202, 13.731], [5.651, 5.877, 15.046], [6.339, 1.714, 14.592], [3.596, 3.099, 11.134], [2.271, 2.879, 17.058], [0.833, 5.23, 16.873], [6.523, 2.048, 17.881], [5.328, 0.144, 15.432], [0.34, 4.51, 14.764], [9.0, 8.157, 16.422], [4.219, 1.396, 12.1], [1.852, 8.886, 14.362], [7.603, 3.903, 14.718], [1.489, 1.955, 19.4], [2.166, 8.821, 16.651], [2.547, 0.42, 12.893], [2.654, 3.146, 14.964], [4.548, 4.983, 12.761]]}, "structure_after_r2SCAN": {"cell_angstrom": [10.5, 10.5, 29.0], "elements": "O Si O O O O O O O O O O O Si Si Si O O Si Si O O O O Si Si O Si Si O Si O Si O O O O Si O Si Si O O O Si O O O O O Si O O O O O O O Si O Si O Si O O Si Si Si Si O O O O Hf O O O Hf O O O Hf O O Hf O O Hf Hf O O Hf O O O O Hf O O O O Hf Hf O Hf O Hf Hf O Hf O O O Hf O O Hf O O Hf O O O Hf Hf O Hf O O O O Hf Hf O O Hf O O O O O Hf O O Gd O Lu O Lu O O Gd O O O Lu Lu O O O Lu O Lu O", "tags": "10011000111011110011001000001110011011000111110101101001111000011100110012112122211122112221111112212122222121121222112122112111221221122111222111111111111111111111", "positions_angstrom": [[0.331, 9.915, 16.717], [8.002, 7.991, 6.004], [7.133, 3.147, 7.375], [10.185, 4.714, 12.175], [3.318, 7.898, 9.899], [8.863, 3.274, 5.467], [6.727, 7.056, 5.617], [1.797, 2.548, 8.454], [7.858, 6.576, 9.454], [2.17, 4.26, 13.039], [5.051, 5.871, 9.965], [3.029, 1.208, 6.54], [0.533, 9.616, 11.78], [5.719, 9.343, 16.361], [9.88, 3.165, 11.779], [5.387, 6.289, 13.346], [7.755, 9.486, 5.342], [6.931, 1.698, 5.118], [7.428, 5.552, 14.574], [3.379, 4.427, 11.912], [6.109, 5.636, 7.75], [7.339, 0.576, 7.478], [10.331, 2.246, 13.037], [2.779, 5.827, 8.355], [5.842, 5.8, 6.163], [6.678, 1.872, 8.245], [9.803, 2.257, 7.922], [6.895, 0.259, 5.919], [4.492, 9.036, 9.506], [0.948, 6.715, 13.257], [0.776, 5.102, 13.289], [10.271, 7.116, 8.135], [10.006, 3.238, 6.604], [9.883, 8.832, 14.317], [8.579, 6.366, 15.257], [5.298, 10.439, 5.922], [0.164, 2.86, 10.415], [7.591, 1.559, 11.288], [10.113, 4.796, 7.05], [2.876, 5.554, 6.756], [8.895, 7.682, 8.793], [6.942, 1.796, 9.813], [8.766, 0.433, 11.201], [6.469, 1.277, 12.417], [0.637, 7.852, 14.396], [0.319, 0.422, 9.489], [8.03, 8.326, 7.588], [2.704, 5.602, 10.981], [1.516, 6.285, 6.17], [7.279, 7.165, 20.211], [10.008, 10.027, 10.614], [4.183, 9.732, 8.087], [4.41, 8.286, 16.231], [0.881, 2.665, 5.955], [4.234, 6.1, 6.032], [4.392, 9.993, 10.798], [4.583, 7.616, 13.027], [6.992, 6.062, 13.053], [3.474, 6.263, 9.74], [3.01, 3.944, 6.562], [10.464, 6.344, 6.711], [6.355, 4.455, 5.347], [4.367, 0.51, 7.125], [8.288, 2.994, 11.606], [9.332, 8.752, 9.892], [6.266, 6.557, 9.097], [2.219, 2.569, 6.874], [7.271, 3.165, 5.762], [0.407, 1.987, 9.092], [5.809, 8.131, 9.179], [9.401, 7.14, 5.705], [5.075, 1.674, 8.028], [9.609, 6.096, 17.747], [9.306, 10.011, 23.388], [4.202, 7.272, 20.219], [0.746, 9.852, 20.051], [5.805, 8.547, 21.994], [8.212, 2.849, 18.486], [2.306, 0.77, 21.808], [2.306, 3.296, 21.996], [7.556, 0.804, 23.764], [4.393, 6.174, 16.677], [4.167, 1.959, 19.994], [0.572, 7.018, 20.194], [7.555, 7.429, 22.284], [4.054, 6.055, 23.755], [4.437, 2.429, 14.034], [5.738, 5.441, 19.597], [2.306, 10.012, 23.389], [4.057, 8.863, 23.815], [9.304, 0.765, 21.805], [5.916, 0.927, 19.472], [7.51, 2.053, 20.212], [8.457, 1.263, 14.899], [5.698, 6.895, 18.215], [7.217, 9.909, 20.001], [9.511, 2.822, 14.999], [4.056, 0.805, 23.759], [2.306, 8.546, 21.997], [7.124, 8.61, 16.222], [5.806, 6.022, 21.803], [3.093, 3.326, 18.85], [4.056, 2.18, 22.288], [9.306, 3.29, 21.999], [5.806, 4.764, 23.384], [7.553, 3.615, 23.814], [4.054, 7.431, 22.286], [0.79, 1.237, 17.356], [7.555, 8.863, 23.811], [5.761, 8.505, 19.517], [5.656, 9.856, 17.961], [0.557, 3.612, 23.814], [4.743, 4.552, 17.888], [5.807, 10.014, 23.388], [9.307, 8.542, 21.996], [0.553, 6.053, 23.764], [9.303, 10.124, 19.837], [4.383, 9.909, 20.047], [9.309, 6.014, 21.803], [2.518, 0.187, 19.806], [2.3, 6.019, 21.805], [4.056, 3.614, 23.814], [9.761, 3.13, 17.013], [2.42, 6.262, 19.732], [0.555, 7.425, 22.289], [3.875, 4.743, 20.154], [9.17, 6.611, 19.501], [3.009, 5.161, 15.704], [0.556, 8.862, 23.816], [7.555, 6.056, 23.756], [2.528, 0.055, 17.804], [2.305, 4.763, 23.387], [7.554, 2.178, 22.29], [1.581, 4.66, 18.944], [2.668, 6.946, 17.813], [0.556, 2.177, 22.288], [5.806, 3.297, 21.994], [0.88, 1.73, 15.314], [7.624, 4.668, 19.235], [0.737, 7.252, 15.9], [5.808, 0.771, 21.807], [9.306, 4.762, 23.388], [0.554, 0.802, 23.76], [9.516, 1.147, 18.61], [2.856, 8.811, 12.206], [9.123, 8.462, 18.74], [0.594, 0.203, 13.725], [5.746, 5.904, 15.03], [6.408, 1.748, 14.604], [3.666, 3.07, 11.17], [2.368, 2.847, 17.046], [0.886, 5.193, 16.864], [6.61, 2.03, 17.837], [5.514, 0.121, 15.424], [0.387, 4.494, 14.737], [9.088, 8.129, 16.415], [4.26, 1.371, 12.143], [1.943, 8.852, 14.355], [7.701, 3.921, 14.706], [1.585, 1.945, 19.368], [2.262, 8.796, 16.612], [2.63, 0.374, 12.942], [2.738, 3.127, 14.973], [4.626, 5.003, 12.741]]}, "run_times": ["melt and quench of 2 cells with the learned potential PET-MAD, 64 runs (164 atoms): 4,223 to 5,994 s each on 4 vCPUs (AMD EPYC).", "r²SCAN relaxation in VASP, 128 runs (164 atoms): 2,207 to 19,687 s each on 16 vCPUs (AMD EPYC, Intel Xeon).", "HSE06 single point in VASP, 4 runs (164 atoms): 1,446 to 2,193 s each on 16 vCPUs (AMD EPYC)."]}